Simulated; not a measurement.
{"formula": "Mg5O(OH)8", "space_group": "P-3m1", "property": "refractive index and optical absorption", "method": {"name": "r²SCAN+rVV10 by independent particles, moved to HSE06's gap, without excitons, local fields, phonons or spin–orbit coupling", "program": "dft", "known_error": "In our tests on 54 crystals with direct gaps over 1.2 eV, it missed the refractive index measured below the gap by 3% on average, while Abbe numbers were about a quarter too high, and absorption near the edge was often only half the measured."}, "notes": ["Local fields would lower the index and the absorption most for light polarised perpendicular to its layers. In our tests on four layered semiconductors, that index less the one within the layers was 0.2 to 0.6 too high, so a large birefringence may be half the real one, and a small one many times too small or of the wrong sign.", "The remaining notes are on the crystal's structure and ground state.", "The gap in r²SCAN+rVV10 is typically 20 to 30% too narrow, by our tests."], "values": {"refractive_index_at_long_wavelengths": 1.58, "electronic_permittivity": 2.48, "refractive_index_at_589_nm": 1.59, "refractive_index_at_589_nm_by_polarisation": {"across c": 1.58, "along c": 1.61}, "birefringence_at_long_wavelengths": 0.035, "birefringence_at_589_nm": 0.033, "abbe_number": 69, "onset_of_direct_absorption_at_1_per_μm_eV": 5.91, "onset_above_band_gap_eV": 0.08, "onset_of_direct_absorption_at_10_per_μm_eV": 7.04, "direct_absorption_at_589_nm_per_μm": 0, "efficiency_of_an_ideal_solar_cell_0.5_μm_thick_by_direct_absorption_percent": 0.0}, "structure": {"cell": {"a": 3.101, "c": 21.171}, "sites": [["Mg", "1a", 0, 0, 0], ["Mg", "2c", 0, 0, 0.2188], ["Mg", "2d", "1/3", "2/3", 0.4431], ["O", "1b", 0, 0, 0.5], ["O", "2d", "1/3", "2/3", 0.0494], ["O", "2d", "1/3", "2/3", 0.268], ["O", "2d", "1/3", "2/3", 0.606], ["O", "2d", "1/3", "2/3", 0.8306], ["H", "2d", "1/3", "2/3", 0.0947], ["H", "2d", "1/3", "2/3", 0.3133], ["H", "2d", "1/3", "2/3", 0.6514], ["H", "2d", "1/3", "2/3", 0.876]], "relaxed_in": "r²SCAN+rVV10", "starting_structure": "a calculated one from the Materials Project"}, "ground_state": {"method": "r²SCAN+rVV10", "program": "dft", "energy_above_hull_meV_per_atom": 10, "magnetic_order": "none"}, "notes_on_the_results": {"notes": ["Every transition is moved up by 1.09 eV, which makes the least direct gap 5.83 eV, as in HSE06. That is also its band gap.", "The transition across r²SCAN+rVV10's least direct gap, at Γ, is allowed: its Kane energy 2|p|²/m is 1.48 eV, as a mean over polarisations (2.2 across c and 0.00 along c). That is summed over the 2 transitions within about 0.03 eV of the lowest.", "Some polarisation reaches 1 per μm at 5.87 eV, and at 6.82 eV all of them do, a spread of 0.95 eV. By axis, it is first reached at 5.87 eV across c and 6.82 eV along c.", "Up to 13 eV, the mean ε₂, smoothed by 0.1 eV, has a peak of 2.0 at 11.4 eV.", "The onsets share the error of HSE06's gap. In our tests on crystals other than halides to which it gave 4 to 6 eV, HSE06 missed 14 measured band gaps by 0.4 eV on average, nearly always too narrow, and 28 edges of absorption by as much, either way."]}, "run_times": {"this_property": ["HSE06 single point with band energies (22 atoms, 36 k-points, bands at 2 k-points): 13 s on 16 vCPUs (Intel Xeon).", "r²SCAN+rVV10 single point with independent-particle optics (22 atoms, 144 k-points, 104 bands, k·p interpolation between the k-points): 54 s on 4 vCPUs (Intel Xeon).", "r²SCAN+rVV10 single point with independent-particle optics (22 atoms, 144 k-points, 1 k-point for the optics, 34 empty bands): 23 s on 4 vCPUs (Intel Xeon).", "Together these used 8.6 vCPU-minutes."]}}